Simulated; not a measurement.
{"formula": "Cs4PbO4", "space_group": "P2_1/c", "property": "spin–orbit splittings at the band edges", "method": {"name": "r²SCAN with spin–orbit coupling", "program": "dft", "known_error": "In our tests on 11 semiconductors with no atom heavier than tellurium, r²SCAN's split-off energies were typically 5% under the measured ones (in Carrier and Wei, arXiv:cond-mat/0403409), while its gaps are usually too narrow, and its spin splittings have had only one test against measurement (Sakano et al., arXiv:1205.3005)."}, "notes": ["The bands, and so the gap, were made self-consistent with spin–orbit coupling, with no atom moved.", "The crystal has an inversion, which with time reversal keeps every level twofold, so no band's spins are split.", "The remaining notes are on the crystal's structure and ground state.", "The gap in r²SCAN+rVV10 is typically 20 to 30% too narrow, by our tests."], "caution": "The crystal's structure or ground state is in some doubt; see the notes after the results.", "values": {"r²SCAN_gap_without_the_coupling_eV": 2.46, "r²SCAN_gap_with_the_coupling_eV": 2.47, "valence_top_at": "Γ", "conduction_bottom_at": "Γ", "valence_spin_splitting_meV": 0, "valence_spin_splitting_coefficient_α_eV_Å": 0, "conduction_spin_splitting_meV": 0, "conduction_spin_splitting_coefficient_α_eV_Å": 0}, "structure": {"cell": {"a": 11.854, "b": 7.273, "c": 11.62, "beta": 111.54}, "sites": [["Cs", "4e", 0.0682, 0.0759, 0.2119], ["Cs", "4e", 0.1568, 0.6155, 0.0713], ["Cs", "4e", 0.3772, 0.6778, 0.8942], ["Cs", "4e", 0.4161, 0.1818, 0.7852], ["Pb", "4e", 0.2376, 0.1188, 0.9879], ["O", "4e", 0.0727, 0.2271, 0.9787], ["O", "4e", 0.2024, 0.5203, 0.3216], ["O", "4e", 0.3239, 0.5447, 0.6438], ["O", "4e", 0.3523, 0.1581, 0.5001]], "relaxed_in": "r²SCAN+rVV10", "starting_structure": "a calculated one from the Materials Project"}, "ground_state": {"method": "r²SCAN+rVV10", "program": "dft", "energy_above_hull_meV_per_atom": 0, "magnetic_order": "none"}, "notes_on_the_results": {"notes": ["Without the coupling, neither edge is a threefold level that lies clear of the other bands, so no split-off energy is given.", "The remaining notes are on the crystal's structure and ground state.", "Only estimates put some other structures of this formula higher, so one may still be lower. They rest partly on a stored DFT result in the DFT code's r²SCAN, shifted by a fit to the scale of the DFT code's r²SCAN+rVV10, and partly on a structure that a learned potential relaxed, and DFT didn't."]}, "run_times": {"this_property": ["r²SCAN single point (36 atoms, 12 k-points): 25 s on 4 vCPUs (AMD EPYC).", "r²SCAN single point (36 atoms, 48 k-points): 21 s on 16 vCPUs (AMD EPYC).", "r²SCAN single point with band energies, 2 runs (36 atoms, 12 k-points): 11 s (bands at 5 k-points) and 38 s (bands at 49 k-points) on 16 vCPUs (AMD EPYC).", "r²SCAN+SOC single point with band energies (36 atoms, 12 k-points, with a search for the band edges over many further k-points): 52 s on 16 vCPUs (AMD EPYC).", "Together these used 34 vCPU-minutes."]}}